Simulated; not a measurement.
{"formula": "ScCu2As2", "space_group": "P-3m1", "property": "optical response and colour of a metal", "method": {"name": "r²SCAN", "program": "dft", "known_error": "In our tests on 21 metals, its reflectance near 633 nm missed the measured one by 4 percentage points in the median, but by 19 to 28 in copper, TiN and AuAl₂, and in an earlier test by 38 in VN."}, "notes": ["The spectrum is that of independent particles, without local fields or spin–orbit coupling. The free electrons' damping isn't calculated, but taken as 0.1 eV. The transitions between bands are smeared by 0.1 eV, and their lifetimes, which would smooth peaks and dips, are left out.", "A reflectance is a flat surface's at normal incidence, and the colour is that of its mirror reflection in daylight. They and ε are means over polarisations. The film is free-standing and has that mean ε, and the sunlight is AM1.5G. The sphere is far smaller than the wavelength, and a value for a range is a mean over photon energy. The dip is the lowest clear local minimum from 390 to 750 nm, and its place is only rough.", "r²SCAN puts the filled d bands of Cu too high, so any transitions from them begin too low, in a true metal by some tenths of an eV.", "The lowest plasmon is taken as the first energy at which ε₁ rises through zero with an ε₂ under 2, or under 5 if that zero is sharp. The strongest peak of energy loss can lie far higher. Over 8 eV ε₁ often grazes zero, so the plasmon can be many eV wide, and another zero could have counted. Its energy hasn't been tested against measurement."], "structure": {"cell": {"a": 3.95, "c": 6.331}, "sites": [["Sc", "1a", 0, 0, 0], ["Cu", "2d", "1/3", "2/3", 0.365], ["As", "2d", "1/3", "2/3", 0.7533]], "relaxed_in": "r²SCAN", "starting_structure": "a calculated one from the Alexandria database"}, "values": {"unscreened_plasma_energy_of_free_electrons_eV": 4.83, "least_unscreened_plasma_energy_over_polarisations_eV": 4.75, "polarisation_of_plasmon_and_onset": "none, as they are those of the mean ε", "lowest_plasmon_eV": 16.98, "interband_onset_eV": null, "reflectance_percent": {"450 nm": 40, "550 nm": 33, "633 nm": 38, "650 nm": 38}, "permittivity_at_633_nm": {"ε1": 3.9, "ε2": 10}, "dip_in_reflectance": {"wavelength_nm": 520, "reflectance_percent": 31}, "interband_ε2": {"0.5 eV": 20, "0.75 eV": 11, "1 eV": 6.4, "1.25 eV": 6.6, "1.5 eV": 8.0, "2 eV": 10, "3 eV": 13, "5 eV": 5.7}, "colour_CIELAB": {"L*": 65, "a*": 8, "b*": -6, "C*": 10}, "sunlight_absorbed_by_an_opaque_piece_percent": 53, "daylight_through_a_10_nm_film_percent": 44, "width_of_hyperbolic_range_eV": 0.0, "absorption_of_a_small_sphere_in_water_um2_per_um3": {"400 to 700 nm": 14, "700 to 1350 nm": 12}, "mean_interband_ε2_from_800_to_2500_nm": 9.2}, "ground_state": {"method": "r²SCAN", "program": "dft", "energy_above_hull_meV_per_atom": 10, "magnetic_order": "none"}, "notes_on_the_results": {"notes": ["The free electrons' plasma energy is 4.83 eV (4.9 across c and 4.8 along c). The mean ε₁ first rises through zero at 1.38 eV, but with an ε₂ of 8.2 that is too damped to count as a plasmon. The lowest zero that is sharp, or has little loss, is the plasmon at 16.98 eV.", "Up to 8 eV, the mean ε₂ of the transitions between bands has local peaks of 10 at 1.9 eV, 13 at 3.2 eV and 8.7 at 5.7 eV. It is already over 1 at 0.3 eV, the lowest energy that is looked at, so no onset is given. A clear window, in which it stays under 1 just above the plasmon, is looked for only where the plasmon lies under 5 eV.", "Between 0.5 and 5 eV, a small sphere of it in water absorbs with its most prominent peak at 4.64 eV, where its cross-section for each volume is 59 μm² per μm³ and ε is −0.67 + 6.9i for the polarisation that absorbs most. The sphere's plasmon needs ε₁ near −3.5 and a small ε₂.", "From 6.17 eV to 6.56 eV, ε₁ is negative for one polarisation and positive for another, and that is the widest of several such stretches. But to count as hyperbolic it has to be larger in size than ε₂ in both, and no such range is 0.05 eV wide. Within that stretch it comes nearest at 6.47 eV, where ε is 0.70 + 8.2i across c and −0.70 + 7.4i along c."]}, "run_times": {"this_property": ["r²SCAN single point with independent-particle optics (5 atoms, 847 k-points, 71 bands, k·p interpolation between the k-points): 51 s on 4 vCPUs (AMD EPYC)."]}}